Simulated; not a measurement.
{"formula": "Zn2GeS4", "space_group": "I-42m", "property": "refractive index and optical absorption", "method": {"name": "r²SCAN by independent particles, moved to HSE06's gap, without excitons, local fields, phonons or spin–orbit coupling", "program": "dft", "known_error": "In our tests on 54 crystals with direct gaps over 1.2 eV, it missed the refractive index measured below the gap by 3% on average, while Abbe numbers were about a quarter too high, and absorption near the edge was often only half the measured."}, "notes": ["The onsets share the error of HSE06's gap. In our tests on 150 semiconductors to which it gave 1 to 4 eV, HSE06 missed the measured gap by 0.3 eV on average, and was up to about 1 eV too narrow in ionic ones.", "The remaining notes are on the crystal's structure and ground state.", "The gap in r²SCAN is typically 20 to 30% too narrow, by our tests."], "structure": {"cell": {"a": 5.458, "c": 9.984}, "sites": [["Zn", "4d", 0, 0.5, 0.25], ["Ge", "2a", 0, 0, 0], ["S", "8i", 0.2444, 0.2444, 0.1179]], "relaxed_in": "r²SCAN", "starting_structure": "a calculated one from the Materials Project"}, "values": {"refractive_index_at_long_wavelengths": 2.33, "electronic_permittivity": 5.42, "refractive_index_at_589_nm": 2.43, "refractive_index_at_589_nm_by_polarisation": {"across c": 2.44, "along c": 2.42}, "birefringence_at_long_wavelengths": 0.017, "birefringence_at_589_nm": 0.013, "abbe_number": 18, "onset_of_direct_absorption_at_1_per_μm_eV": 3.68, "onset_above_band_gap_eV": 0.06, "onset_of_direct_absorption_at_10_per_μm_eV": 4.08, "direct_absorption_at_589_nm_per_μm": 0, "efficiency_of_an_ideal_solar_cell_0.5_μm_thick_by_direct_absorption_percent": 0.7}, "ground_state": {"method": "r²SCAN", "program": "dft", "energy_above_hull_meV_per_atom": 7, "magnetic_order": "none"}, "notes_on_the_results": {"notes": ["Every transition is moved up by 0.67 eV, which makes the least direct gap 3.62 eV, as in HSE06. That is also its band gap.", "The transition across r²SCAN's least direct gap, at Γ, is allowed: its Kane energy 2|p|²/m is 3.0 eV, as a mean over polarisations (0.00 across c and 8.9 along c). Another strong transition lies only 0.08 eV higher, and isn't counted.", "The polarisations' onsets lie close together: their spread, from where one reaches 1 per μm to where all do, is 0.08 eV.", "Up to 11 eV, the mean ε₂, smoothed, has peaks of 4.0 at 4.3 eV and 10 at 6.6 eV."]}, "run_times": {"this_property": ["HSE06 single point with band energies (7 atoms, 75 k-points, bands at 4 k-points): 46 s on 16 vCPUs (AMD EPYC).", "r²SCAN single point with independent-particle optics, 2 runs (7 atoms, 5×5×5 k-mesh): 13 s (1 k-point for the optics, 14 empty bands) and 92 s (29 empty bands) on 4 vCPUs (AMD EPYC).", "Together these used 19 vCPU-minutes."]}}